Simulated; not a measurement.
{"formula": "FePd3", "space_group": "Pm-3m", "property": "lattice thermal conductivity", "of": {"temperature_K": 600}, "method": {"name": "the phonons' Boltzmann equation with three-phonon, four-phonon and isotope scattering but none by electrons or spins, and wave-like tunnelling between branches, on forces from r²SCAN", "program": "The DFT code, phono3py 4.13 and FourPhonon 1.3, with our own scripts for the force constants", "known_error": "In our test on six metals, against the lattice's part in published calculations that have the electrons' scattering, three came within 15% and three were about 2 to 4 times too high, and four carbides and nitrides that we checked for their high values were 4 to 9 times too high."}, "notes": ["The conductivity is a mean over directions, for the perfect lattice as it is at 0 K, whether or not that survives to this temperature.", "The force constants were fitted to the forces in 72 randomly displaced supercells, without the long-range forces of Born charges, which need a gap.", "The forces are those of its ferromagnetic order at 0 K. Heat that the spins carry is left out, and so is their scattering of phonons.", "In r²SCAN the crystal has no gap, or one of under 0.1 eV. Heat that electrons carry, which is most of a good metal's, is left out, and so is their scattering of phonons. In our test, InAs, InSb and black phosphorus, whose calculated gaps are under 0.1 eV, came within 13% of their measured conductivities. Cu, TiC and θ-TaN came within 15% of the lattice's part in published calculations that have that scattering, but W was 4 times as high. Al was about 2 to 3.5 times as high as published even without it.", "The strongest bonds set the cubic forces' share, which says little of a loosely held atom.", "The carriers' medians are weighted by the heat that each mode carries, and that of the free path needn't be the product of the other two. These medians follow whichever modes still carry the heat, so more scattering can raise them.", "Branches are counted from the lowest at each wavevector.", "The phonons' mesh has 3,375 wavevectors, and a listed mode's share of the heat is that of all its equivalent wavevectors together. The modes nearest Γ also stand for the longer waves that the mesh misses, so their shares, and those of the lowest frequencies, depend on the mesh. The four-phonon rates are sampled at random, so the lifetime and share of a mode that is scattered mostly that way can be far off.", "Tunnelling between branches is in the conductivity, and is left out of the shares of the heat and of the medians. Tunnelling isn't calculated again for any figure in grains, with one isotope or without four-phonon scattering.", "The grains' walls are taken to scatter every phonon.", "The heat capacity and the diffusivity too are the vibrations' alone.", "The supercells' electrons are smeared by 0.2 eV, which weakens any anomaly that comes from the Fermi surface.", "Wavevectors q are in the reciprocal axes of the conventional cell.", "The remaining notes are on the crystal's structure and ground state.", "r²SCAN puts the magnetic metals Cr, Fe and Co too low in energy beside many of their compounds, so one that has been made can seem unstable, most of all where that element is among its competing phases.", "r²SCAN can give a metal moments that are too large, or that the real one lacks, and can choose the wrong order."], "caution": "Some of these results are doubtful; see the notes after them.", "structure": {"cell": {"a": 3.861}, "sites": [["Fe", "1a", 0, 0, 0], ["Pd", "3c", 0, 0.5, 0.5]], "relaxed_in": "r²SCAN", "starting_structure": "a calculated one from the Materials Project"}, "values": {"conductivity_W_per_m_K": 2.4, "isotopically_pure_conductivity_W_per_m_K": 2.4, "conductivity_in_100_nm_grains_W_per_m_K": 2.1, "lattice_thermal_diffusivity_mm2_per_s": 0.83, "isochoric_heat_capacity_MJ_per_m3_K": 2.85, "heat_carriers": {"median_free_path_nm": 3.4, "median_speed_km_per_s": 2.4, "median_lifetime_ps": 1.3, "percent_of_heat_capacity_that_carries_half_the_heat": 3.5}, "frequency_below_which_heat_is_carried_cm-1": {"50%": 72, "90%": 156}, "percent_of_heat_by_frequency_cm-1": {"0 to 20": 5, "20 to 40": 16, "40 to 60": 17, "60 to 80": 19, "80 to 100": 13, "100 to 120": 10, "120 to 140": 5, "140 to 160": 7, "160 to 180": 5, "over 180": 4}, "percent_of_heat_by_branch": {"1": 23, "2": 22, "3": 32, "4": 4, "5": 1, "6": 5, "7 to 12": 12}, "modes_that_carry_the_most_heat": [{"branch": 3, "at": "q = (1/15, 0, 0)", "equivalent_wavevectors": 6, "frequency_cm-1": 27, "speed_km_per_s": 4.7, "lifetime_ps": 28, "percent_of_heat": 6.9}, {"branch": 3, "at": "q = (1/15, 1/15, 0)", "equivalent_wavevectors": 12, "frequency_cm-1": 42, "speed_km_per_s": 5.0, "lifetime_ps": 7.3, "percent_of_heat": 3.6}, {"branch": 3, "at": "q = (2/15, 1/15, 0)", "equivalent_wavevectors": 24, "frequency_cm-1": 64, "speed_km_per_s": 4.7, "lifetime_ps": 3.5, "percent_of_heat": 2.4}, {"branch": 3, "at": "q = (2/15, 1/15, 1/15)", "equivalent_wavevectors": 24, "frequency_cm-1": 72, "speed_km_per_s": 4.8, "lifetime_ps": 2.6, "percent_of_heat": 1.8}, {"branch": 1, "at": "q = (1/15, 1/15, 0)", "equivalent_wavevectors": 12, "frequency_cm-1": 16, "speed_km_per_s": 1.9, "lifetime_ps": 24, "percent_of_heat": 1.8}, {"branch": 1, "at": "q = (2/15, 1/15, 0)", "equivalent_wavevectors": 24, "frequency_cm-1": 30, "speed_km_per_s": 2.9, "lifetime_ps": 6.5, "percent_of_heat": 1.7}, {"branch": 2, "at": "q = (1/15, 1/15, 0)", "equivalent_wavevectors": 12, "frequency_cm-1": 24, "speed_km_per_s": 3.0, "lifetime_ps": 9.2, "percent_of_heat": 1.6}, {"branch": 2, "at": "q = (1/15, 0, 0)", "equivalent_wavevectors": 6, "frequency_cm-1": 17, "speed_km_per_s": 3.0, "lifetime_ps": 16, "percent_of_heat": 1.6}], "heat_capacity_weighted_anharmonic_linewidth_percent_of_frequency": 6.2, "cubic_forces_at_classical_thermal_displacements_percent_of_harmonic": 26, "four_phonon_percent_of_heat_carrying_phonons_scattering": 15, "tunnelling_percent_of_conductivity": 12}, "ground_state": {"method": "r²SCAN", "program": "dft", "energy_above_hull_meV_per_atom": 2, "magnetic_order": "ferromagnetic"}, "notes_on_the_results": {"notes": ["The conductivity would be 17% higher without four-phonon scattering, and 1% lower in the relaxation-time approximation.", "Our own correction for the longest sound waves, which phono3py's mesh samples poorly, gives 7% of the conductivity.", "At 600 K its phonons are strongly damped. Heat then also shifts their frequencies, which is left out, and can change the value by a third or more.", "A separate calculation of its harmonic spectrum, by frozen waves, found no imaginary mode at its own wavevectors."]}, "run_times": {"this_property": ["Drawing of randomly displaced supercells: 1 s on 4 vCPUs (AMD EPYC).", "r²SCAN single point, 76 runs (spin-polarised): from 79 s (16 atoms, 75 k-points) to 10 min (32 atoms, 80 k-points) on 16 vCPUs, summing to 4.6 h.", "phono3py and FourPhonon, phonon Boltzmann transport with three-phonon scattering and randomly sampled four-phonon processes, after a fit of force constants to given forces (4 atoms, 3,375 three-phonon q-points): 1.8 min on 16 vCPUs (AMD EPYC).", "Together these used 74 vCPU-hours."]}}